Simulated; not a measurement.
{"material": "amorphous SiO₂/largely crystalline HfO₂ with an oxide layer of 50% La and 50% Pa", "family": "dipole layers between amorphous silica and largely crystalline hafnia", "design": {"dopant": "La", "codopant": "Pa", "share": 50}, "added_cations_1e14_per_cm2": {"La": 3.63, "Pa": 3.63}, "method": "Learned potentials made this structure. NEP89 quenched the two films, and PET-MAD relaxed them, and then, with every mass set to 25 u, melted the middle of the stack at 5000 K, held it at 3200 K for 4.5 ps, cooled it to 1400 K in 9 ps and then to 100 K, and relaxed it. r²SCAN at 500 eV (PAW, Γ point, dipole correction) then relaxed it for up to 12 steps, towards 0.12 eV/Å. Atoms tagged 0 stayed where the potentials put them, and those tagged 2 moved as one body. The undoped stacks' and crystalline oxides' values were calculated beforehand in the DFT code, with the same PAW files. A threshold shift is the vacuum step of a blank, which is the same stack with a layer of HfO₂, less this stack's.", "check_against_measurements": "This method missed its check: for six elements, differences between mean shifts were 0.32 V off, where 0.25 was allowed and predicting no change gives 0.44. That supports a large change's direction, and not its size. The other quantities are unchecked. No measured shift was compared for Pa.", "limits": "There is no silicon channel, gate metal or fixed charge, and the layer was put at the interface by hand. The potentials have no explicit long-range electrostatics. PET-MAD's energies favour large dipoles more than r²SCAN's do, so it probably exaggerates differences between layers. The slab's free faces can set its gap. The melt's height is fixed by an assumed volume for each oxide, which the added thickness mostly repeats.", "note": "This is one small glass. Its step scatters from glass to glass by 0.6 to 1.2 V, depending on the layer, so only the mean of many is a prediction. A state's shares are as the DFT code divides it among the atoms, and another division would give other shares.", "zero_of_the_shifts": "The blank only adds HfO₂ to HfO₂, which should shift nothing, yet its vacuum step lies 0.26 ± 0.05 V from that of the stack with no layer, for an unknown cause. So the zero of these shifts is unsure by about that much, and those from the blank were mostly more negative than the measured ones.", "threshold_shift_of_all_cells_V": {"mean": -0.387, "standard_error": 0.07, "cells": 128, "mean_from_the_stack_with_no_layer": -0.122}, "r2SCAN": {"vacuum_step_hafnia_less_silica_eV": -1.82, "slab_gap_eV": 2.706, "highest_filled_state_shares": {"O": 0.95, "Si": 0.02, "Hf": 0.0, "La": 0.02, "Pa": 0.0}, "lowest_empty_state_shares": {"O": 0.1, "Si": 0.0, "Hf": 0.01, "La": 0.0, "Pa": 0.89}, "threshold_shift_V": 0.202, "largest_force_left_eV_per_angstrom": 0.082, "dopants": {"La": {"effective_coordination_number": 5.06, "oxygen_bond_angstrom": 2.415, "share_of_its_oxygens_on_Si": 0.65, "share_of_its_oxygens_on_Hf": 0.29}, "Pa": {"effective_coordination_number": 5.24, "oxygen_bond_angstrom": 2.172, "share_of_its_oxygens_on_Si": 0.1, "share_of_its_oxygens_on_Hf": 0.85}}, "Si_O_Si_bridges": 42, "oxygens_on_one_Si": 12, "O_O_bonds": 0}, "structure_from_the_learned_potentials": {"cell_angstrom": [10.5, 10.5, 30.0], "elements": "O O O O O O Si Si O Si Si O Si Si O O O Si O O O O O Si O Si O O O O O O Si O O Si Si Si O Si O O O O Si O O O Si O O Si Si Si O Si O O O Si O Si O O O Si O O O Si O O O Hf O Hf O O Hf O O O O O Hf Hf O O O O O O Hf O Hf O O O O Hf O O O O O O Hf Hf Hf Hf O O Hf O O O Hf Hf O O O Hf O O O Hf Hf Hf O Hf O O O Hf Hf O O Hf O O O O O Hf La O La O La O O Pa O O O O Pa O O O Pa O O O Pa La O O", "tags": "010010110101110000001111100001100101110110010101000011100010001111111111211221122212122212112112111122211112121122222122212122222121121112112111111111111111111111111111", "positions_angstrom": [[6.141, 8.973, 7.487], [10.258, 9.914, 13.564], [9.391, 1.949, 9.247], [10.166, 5.298, 6.441], [1.025, 7.733, 10.034], [6.963, 2.756, 8.599], [8.337, 3.217, 9.376], [9.387, 8.601, 13.342], [1.742, 6.793, 5.669], [4.827, 8.907, 10.603], [8.683, 5.002, 7.047], [4.397, 2.179, 17.034], [7.083, 2.152, 13.857], [3.376, 8.022, 13.072], [5.403, 3.307, 6.641], [3.148, 7.397, 7.845], [1.824, 9.548, 8.17], [3.17, 6.574, 6.441], [3.683, 3.306, 8.619], [4.172, 9.455, 9.236], [6.157, 9.698, 11.058], [8.584, 2.461, 14.217], [4.594, 7.081, 13.522], [3.265, 3.62, 10.188], [5.209, 7.383, 10.264], [0.199, 6.823, 6.191], [8.494, 9.266, 6.763], [4.538, 7.1, 5.712], [6.724, 8.22, 5.191], [4.049, 2.862, 11.342], [9.327, 7.551, 14.616], [7.877, 6.436, 6.825], [0.592, 8.653, 8.757], [1.664, 3.442, 10.474], [10.077, 9.801, 9.24], [9.02, 0.414, 9.71], [0.788, 7.078, 11.496], [5.476, 1.245, 16.331], [7.638, 0.006, 9.001], [7.321, 10.165, 12.057], [4.701, 10.474, 15.608], [3.407, 5.007, 6.692], [8.854, 4.558, 8.62], [8.084, 3.588, 10.936], [5.357, 8.448, 6.13], [6.374, 3.344, 12.952], [4.016, 9.436, 6.472], [3.63, 0.383, 18.568], [8.147, 7.855, 5.981], [7.968, 3.675, 6.361], [6.979, 1.038, 6.654], [7.304, 10.127, 7.474], [3.196, 10.459, 14.931], [4.975, 5.831, 10.031], [6.757, 0.79, 13.058], [4.506, 4.257, 7.608], [0.11, 7.644, 7.593], [5.345, 5.358, 8.521], [9.935, 7.727, 12.098], [3.329, 9.028, 7.92], [9.567, 7.525, 5.213], [6.842, 2.643, 6.989], [5.973, 5.098, 11.041], [8.638, 3.989, 19.37], [3.79, 9.0, 11.832], [7.086, 4.413, 11.92], [3.492, 5.274, 10.328], [2.002, 7.308, 12.542], [7.698, 5.474, 12.968], [1.127, 4.05, 11.883], [0.378, 5.492, 11.511], [8.618, 0.296, 11.276], [10.307, 3.594, 24.807], [1.422, 0.754, 20.45], [3.305, 4.69, 21.16], [10.305, 10.285, 23.281], [5.055, 9.166, 22.994], [6.099, 5.354, 18.116], [5.168, 7.973, 21.146], [5.054, 6.444, 22.795], [5.056, 3.915, 22.985], [6.803, 3.595, 24.804], [9.169, 6.324, 18.369], [8.555, 9.17, 22.988], [4.959, 0.523, 20.165], [6.805, 5.033, 23.275], [10.308, 6.401, 24.746], [10.303, 1.151, 24.758], [3.393, 4.221, 18.36], [1.554, 9.165, 22.99], [8.399, 1.032, 19.718], [1.728, 6.193, 19.464], [1.554, 7.692, 24.378], [3.329, 0.157, 21.2], [1.538, 4.206, 20.168], [8.556, 3.92, 22.992], [0.979, 0.826, 18.46], [0.875, 3.902, 18.269], [8.85, 9.277, 18.551], [2.48, 2.143, 17.773], [5.063, 1.194, 22.797], [8.555, 6.447, 22.792], [3.302, 8.841, 24.809], [6.601, 9.991, 21.175], [7.232, 7.588, 20.191], [4.081, 5.103, 15.485], [5.766, 7.341, 18.212], [1.555, 2.446, 24.383], [8.629, 6.032, 20.351], [5.054, 7.694, 24.381], [2.562, 2.402, 19.87], [5.724, 2.351, 20.016], [10.307, 5.031, 23.275], [3.306, 6.398, 24.75], [1.56, 6.442, 22.792], [10.303, 8.842, 24.805], [3.305, 10.279, 23.28], [8.558, 9.349, 20.5], [6.804, 6.401, 24.749], [6.805, 8.843, 24.807], [8.556, 1.199, 22.797], [8.671, 0.743, 17.64], [1.557, 3.913, 22.988], [0.166, 2.514, 20.775], [3.306, 3.592, 24.806], [3.306, 5.031, 23.276], [8.554, 7.697, 24.377], [5.057, 2.447, 24.379], [3.308, 1.15, 24.75], [8.756, 2.62, 20.804], [1.551, 1.192, 22.8], [6.725, 0.75, 17.233], [9.822, 7.735, 20.756], [6.805, 10.285, 23.282], [9.455, 4.394, 17.434], [8.295, 5.068, 15.894], [1.014, 8.019, 17.065], [8.556, 2.447, 24.384], [1.607, 9.153, 19.748], [9.372, 2.43, 16.914], [6.81, 1.152, 24.758], [3.279, 7.969, 21.415], [0.366, 5.438, 16.163], [1.412, 7.458, 20.87], [3.87, 3.171, 13.618], [0.088, 3.115, 12.693], [6.185, 6.228, 14.888], [5.083, 9.021, 19.358], [0.166, 1.349, 14.486], [2.178, 0.195, 16.222], [4.805, 6.486, 19.888], [9.31, 7.953, 16.814], [10.356, 5.125, 21.167], [6.957, 4.928, 21.134], [2.774, 1.125, 13.922], [3.984, 7.482, 17.28], [5.114, 4.39, 19.806], [7.821, 8.926, 12.976], [10.226, 10.324, 21.221], [6.03, 2.178, 15.097], [2.556, 9.162, 17.854], [2.064, 3.207, 16.038], [9.372, 10.034, 16.187], [2.182, 4.467, 13.039], [2.449, 5.222, 16.702], [9.693, 5.01, 14.029], [2.957, 8.961, 14.362], [7.086, 7.731, 16.696]]}, "structure_after_r2SCAN": {"cell_angstrom": [10.5, 10.5, 30.0], "elements": "O O O O O O Si Si O Si Si O Si Si O O O Si O O O O O Si O Si O O O O O O Si O O Si Si Si O Si O O O O Si O O O Si O O Si Si Si O Si O O O Si O Si O O O Si O O O Si O O O Hf O Hf O O Hf O O O O O Hf Hf O O O O O O Hf O Hf O O O O Hf O O O O O O Hf Hf Hf Hf O O Hf O O O Hf Hf O O O Hf O O O Hf Hf Hf O Hf O O O Hf Hf O O Hf O O O O O Hf La O La O La O O Pa O O O O Pa O O O Pa O O O Pa La O O", "tags": "010010110101110000001111100001100101110110010101000011100010001111111111211221122212122212112112111122211112121122222122212122222121121112112111111111111111111111111111", "positions_angstrom": [[6.141, 8.973, 7.487], [10.305, 9.78, 13.597], [9.391, 1.949, 9.247], [10.166, 5.298, 6.441], [1.029, 7.714, 10.014], [6.963, 2.756, 8.599], [8.337, 3.21, 9.367], [9.372, 8.526, 13.317], [1.742, 6.793, 5.669], [4.832, 8.905, 10.599], [8.683, 5.002, 7.047], [4.292, 1.995, 17.001], [7.067, 2.188, 13.844], [3.37, 7.912, 13.018], [5.403, 3.307, 6.641], [3.148, 7.397, 7.845], [1.824, 9.548, 8.17], [3.17, 6.574, 6.441], [3.683, 3.306, 8.619], [4.172, 9.455, 9.236], [6.145, 9.72, 11.062], [8.575, 2.558, 14.092], [4.556, 6.933, 13.444], [3.276, 3.597, 10.169], [5.215, 7.378, 10.264], [0.199, 6.823, 6.191], [8.494, 9.266, 6.763], [4.538, 7.1, 5.712], [6.724, 8.22, 5.191], [4.067, 2.794, 11.287], [9.252, 7.408, 14.53], [7.877, 6.436, 6.825], [0.592, 8.653, 8.757], [1.677, 3.389, 10.427], [10.077, 9.801, 9.24], [9.022, 0.414, 9.706], [0.773, 7.029, 11.451], [5.398, 1.167, 16.215], [7.638, 0.006, 9.001], [7.321, 10.177, 12.052], [4.643, 10.545, 15.272], [3.407, 5.007, 6.692], [8.854, 4.558, 8.62], [8.065, 3.541, 10.937], [5.357, 8.448, 6.13], [6.302, 3.376, 12.969], [4.016, 9.436, 6.472], [3.44, 0.07, 18.388], [8.147, 7.855, 5.981], [7.968, 3.675, 6.361], [6.979, 1.038, 6.654], [7.304, 10.127, 7.474], [3.099, 10.356, 14.756], [4.955, 5.832, 10.019], [6.767, 0.812, 13.063], [4.506, 4.257, 7.608], [0.11, 7.644, 7.593], [5.345, 5.358, 8.521], [9.917, 7.657, 12.061], [3.329, 9.028, 7.92], [9.567, 7.525, 5.213], [6.842, 2.643, 6.989], [5.944, 5.055, 10.996], [8.39, 3.628, 19.132], [3.802, 8.956, 11.842], [7.045, 4.38, 11.874], [3.48, 5.254, 10.326], [1.992, 7.224, 12.487], [7.668, 5.46, 12.888], [1.148, 4.006, 11.824], [0.379, 5.435, 11.454], [8.619, 0.307, 11.275], [10.037, 3.193, 24.644], [1.177, 0.395, 20.29], [3.062, 4.276, 21.008], [10.035, 9.884, 23.118], [4.785, 8.765, 22.831], [5.828, 4.982, 17.991], [4.881, 7.594, 20.999], [4.785, 6.043, 22.632], [4.786, 3.514, 22.822], [6.533, 3.194, 24.641], [8.993, 5.988, 18.241], [8.285, 8.769, 22.826], [4.702, 0.151, 20.017], [6.535, 4.632, 23.112], [10.038, 6.0, 24.584], [10.033, 0.75, 24.595], [3.142, 3.916, 18.243], [1.284, 8.764, 22.827], [8.176, 0.714, 19.606], [1.433, 5.83, 19.41], [1.284, 7.291, 24.215], [3.07, -0.208, 21.045], [1.273, 3.834, 20.036], [8.286, 3.518, 22.83], [0.815, 0.426, 18.263], [0.674, 3.545, 18.118], [8.616, 8.949, 18.436], [2.317, 1.839, 17.61], [4.793, 0.792, 22.634], [8.285, 6.046, 22.629], [3.032, 8.44, 24.646], [6.33, 9.615, 21.009], [6.973, 7.224, 19.997], [3.963, 4.801, 15.366], [5.457, 6.956, 18.092], [1.285, 2.045, 24.22], [8.367, 5.68, 20.172], [4.784, 7.293, 24.218], [2.326, 2.038, 19.71], [5.479, 1.974, 19.899], [10.037, 4.63, 23.112], [3.036, 5.997, 24.588], [1.29, 6.041, 22.63], [10.033, 8.441, 24.642], [3.035, 9.878, 23.117], [8.298, 9.0, 20.364], [6.534, 6.0, 24.586], [6.536, 8.442, 24.644], [8.286, 0.798, 22.634], [8.496, 0.444, 17.537], [1.287, 3.511, 22.826], [-0.08, 2.125, 20.598], [3.036, 3.191, 24.643], [3.036, 4.63, 23.113], [8.284, 7.296, 24.214], [4.787, 2.046, 24.216], [3.038, 0.749, 24.587], [8.507, 2.35, 20.641], [1.281, 0.791, 22.637], [6.56, 0.519, 17.128], [9.55, 7.36, 20.642], [6.535, 9.884, 23.119], [9.295, 4.08, 17.274], [8.191, 4.952, 15.791], [0.739, 7.842, 16.941], [8.286, 2.046, 24.221], [1.426, 8.808, 19.576], [9.223, 2.104, 16.752], [6.54, 0.751, 24.595], [3.012, 7.607, 21.332], [0.256, 5.166, 16.056], [1.147, 7.162, 20.739], [3.8, 2.964, 13.525], [0.121, 3.06, 12.631], [6.063, 5.898, 14.791], [4.762, 8.631, 19.21], [0.118, 1.309, 14.37], [2.128, 0.076, 16.083], [4.566, 6.08, 19.788], [9.024, 7.636, 16.704], [10.008, 4.653, 21.012], [6.736, 4.494, 20.964], [2.581, 0.95, 13.717], [3.643, 7.077, 17.174], [4.866, 3.987, 19.657], [7.833, 8.935, 12.953], [10.002, 9.919, 21.059], [6.079, 2.214, 15.142], [2.295, 8.914, 17.66], [1.936, 2.952, 15.881], [9.04, 9.677, 16.092], [2.214, 4.403, 12.971], [2.327, 4.961, 16.573], [9.66, 4.953, 13.895], [2.934, 8.808, 14.335], [6.791, 7.402, 16.614]]}, "run_times": ["melt and quench of 2 cells with the learned potential PET-MAD, 64 runs (168 atoms): 1,933 to 6,230 s each on 4 vCPUs (AMD EPYC, Intel Xeon).", "r²SCAN relaxation, 128 runs (168 atoms): 371 to 2,107 s each on 16 vCPUs (AMD EPYC, Intel Xeon).", "HSE06 single point, 4 runs (168 atoms): 621 to 896 s each on 16 vCPUs (AMD EPYC, Intel Xeon)."]}